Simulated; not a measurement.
{"material": "amorphous SiO₂/largely crystalline HfO₂ with an oxide layer of Tc, at 10.9×10¹⁴ cations/cm²", "family": "thinner and thicker dipole layers between amorphous silica and largely crystalline hafnia", "design": {"dopant": "Tc", "codopant": null, "share": 50, "cations": 12}, "added_cations_1e14_per_cm2": {"Tc": 10.88}, "method": "Learned potentials made this structure. NEP89 quenched the two films, and PET-MAD relaxed them, and then, with every mass set to 25 u, melted the middle of the stack at 5000 K, held it at 3200 K for 4.5 ps, cooled it to 1400 K in 9 ps and then to 100 K, and relaxed it. r²SCAN at 500 eV (PAW, Γ point, dipole correction) then relaxed it for up to 12 steps, towards 0.12 eV/Å. Atoms tagged 0 stayed where the potentials put them, and those tagged 2 moved as one body. The undoped stacks' and crystalline oxides' values were calculated beforehand in the DFT code, with the same PAW files. A threshold shift is the vacuum step of a blank, which is the same stack with a layer of HfO₂, less this stack's. In trials with Tc alone, at eight cations a cell, no chain of bonds joined the silica to the hafnia in 8 of 11 cells. The shift of such a cell is that of two separate faces with the oxide between them, and not of a bonded gate stack. The blank's layer has as many cations as this one. What HSE06 adds to the blank is taken from a blank with eight. No cell was tested for whether bonds still join the silica to the hafnia.", "check_against_measurements": "At this dose the method failed its check. With La, Al and Y, mean shifts from the blank were 0.37 V off, where predicting no shift gives 0.29, though the three came out in the measured order. From the stack with no layer, which wasn't the check's zero, they were 0.20 V off. The measured values were interpolated or scaled from other doses, and the other elements and quantities are unchecked at this one. No measured shift was compared for Tc.", "limits": "There is no silicon channel, gate metal or fixed charge, and the layer was put at the interface by hand. The potentials have no explicit long-range electrostatics. PET-MAD's energies favour large dipoles more than r²SCAN's do, so it probably exaggerates differences between layers. The slab's free faces can set its gap. The melt's height is fixed by an assumed volume for each oxide, which the added thickness mostly repeats.", "note": "This is one small glass. Its step scatters from glass to glass by 0.6 to 1.2 V, depending on the layer, so only the mean of many is a prediction. A state's shares are as the DFT code divides it among the atoms, and another division would give other shares.", "zero_of_the_shifts": "The blank only adds HfO₂ to HfO₂, which should shift nothing, yet its vacuum step lies 0.41 ± 0.05 V from that of the stack with no layer, for an unknown cause. So the zero of these shifts is unsure by about that much, and those from the blank were mostly more negative than the measured ones.", "left_out_of_the_mean_because": "the gap was under 0.2 eV", "r2SCAN": {"vacuum_step_hafnia_less_silica_eV": -2.319, "slab_gap_eV": 0.025, "highest_filled_state_shares": {"O": 0.95, "Si": 0.05, "Hf": 0.0, "Tc": 0.0}, "lowest_empty_state_shares": {"O": 0.43, "Si": 0.0, "Hf": 0.04, "Tc": 0.53}, "threshold_shift_V": 0.98, "largest_force_left_eV_per_angstrom": 0.956, "dopants": {"Tc": {"effective_coordination_number": 4.04, "oxygen_bond_angstrom": 1.731, "share_of_its_oxygens_on_Si": 0.1, "share_of_its_oxygens_on_Hf": 0.36}}, "Si_O_Si_bridges": 46, "oxygens_on_one_Si": 5, "O_O_bonds": 0}, "structure_from_the_learned_potentials": {"cell_angstrom": [10.5, 10.5, 35.0], "elements": "O O O O O O O O O O Si O O Si O Si O Si Si Si O O Si O Si Si O O O O O O O O O Si Si Si Si O O O O Si Si Si Si O O O O O O Si O Si Si Si O Si Si O O O Si O O O O O O O Hf O O Hf O O O Hf Hf O Hf O Hf Hf Hf Hf O Hf O O Hf O O O Hf Hf Hf O O O O O O O O O O O O Hf Hf O Hf Hf O O O Hf O O Hf O O O O O Hf O O O O O O Hf O O Hf O O O O Hf O Tc Tc O O O O Tc O Tc O O Tc O O O O O O O O Tc O O O Tc O O Tc O O O O O Tc O O Tc O O O O O O O O O O Tc O O Tc O O", "tags": "000000101001100110010111001110000001011111110011010100101011101010111111111211222211112211212122112222211112221211221211111121212122122122112222111111111111111111111111111111111111111111111111111111", "positions_angstrom": [[5.554, 1.892, 6.099], [6.562, 4.452, 5.59], [10.26, 9.547, 7.536], [0.335, 1.472, 8.655], [4.855, 10.169, 7.463], [3.696, 0.195, 5.122], [6.804, 3.174, 12.024], [0.95, 10.071, 5.209], [1.58, 8.494, 12.039], [6.982, 8.707, 7.564], [5.445, 3.518, 6.393], [3.35, 7.172, 13.43], [4.315, 2.21, 11.644], [2.313, 3.588, 6.026], [0.058, 5.784, 7.801], [3.391, 6.966, 9.18], [1.51, 5.808, 12.209], [0.138, 5.9, 6.187], [1.889, 1.726, 8.258], [4.87, 6.783, 13.771], [4.656, 7.613, 8.368], [2.989, 5.475, 8.571], [2.446, 7.128, 12.074], [7.978, 3.853, 9.644], [2.177, 0.62, 5.582], [10.296, 10.442, 8.864], [5.536, 6.019, 12.528], [2.192, 0.578, 11.837], [8.8, 2.057, 11.258], [8.821, 9.131, 5.505], [3.919, 3.954, 5.935], [5.776, 3.847, 7.983], [0.394, 7.495, 5.837], [2.238, 0.575, 7.191], [6.264, 9.827, 5.323], [6.381, 9.228, 11.281], [7.304, 8.705, 5.95], [2.777, 1.953, 11.191], [1.348, 5.822, 8.788], [4.844, 5.743, 15.056], [8.892, 10.484, 9.629], [6.11, 5.665, 9.878], [1.789, 7.416, 8.973], [0.862, 4.472, 11.501], [7.601, 5.665, 6.033], [6.919, 4.729, 8.787], [8.841, 0.487, 11.202], [5.206, 9.436, 12.392], [7.612, 5.646, 7.655], [3.517, 7.064, 10.809], [9.173, 5.46, 5.586], [10.128, 10.366, 12.005], [2.057, 3.175, 7.574], [10.387, 9.056, 5.993], [0.935, 9.819, 9.852], [5.102, 0.3, 5.979], [6.659, 6.157, 11.343], [5.566, 8.991, 8.329], [0.812, 4.882, 9.943], [1.096, 9.926, 11.46], [5.533, 2.491, 12.648], [7.103, 7.134, 5.496], [6.994, 7.744, 11.259], [1.957, 2.213, 5.16], [8.322, 3.685, 11.302], [1.336, 4.87, 5.676], [5.77, 9.547, 9.818], [7.939, 5.309, 11.722], [6.422, 5.286, 17.075], [9.892, 4.041, 11.912], [2.812, 1.749, 9.577], [7.505, 10.273, 11.761], [1.551, 5.304, 22.728], [7.818, 10.365, 23.783], [2.652, 6.387, 20.613], [1.258, 7.057, 28.345], [4.677, 10.156, 24.377], [7.825, 4.181, 25.862], [8.258, 5.691, 29.821], [10.009, 4.392, 29.45], [4.761, 1.808, 28.348], [4.761, 5.688, 29.817], [9.709, 5.043, 25.891], [2.6, 4.19, 24.275], [2.213, 1.631, 21.97], [7.832, 8.214, 23.037], [6.507, 9.64, 29.447], [6.511, 4.395, 29.448], [0.128, 5.683, 24.161], [6.234, 2.828, 25.528], [6.507, 8.168, 28.055], [8.382, 6.598, 26.182], [1.258, 1.806, 28.349], [3.59, 8.522, 22.129], [1.257, 8.497, 29.87], [8.256, 0.439, 29.825], [5.632, 0.54, 22.688], [0.903, 7.805, 24.459], [10.006, 9.642, 29.448], [3.009, 2.918, 28.064], [10.009, 2.918, 28.062], [8.255, 8.498, 29.867], [4.762, 3.248, 29.875], [1.008, 7.362, 22.417], [1.309, 6.827, 26.202], [4.655, 6.942, 26.129], [6.527, 4.738, 23.795], [4.755, 0.439, 29.82], [10.009, 8.168, 28.058], [3.008, 8.169, 28.058], [5.218, 5.924, 21.867], [8.258, 7.056, 28.343], [3.104, 5.522, 25.783], [10.372, 0.187, 25.044], [4.758, 7.056, 28.343], [3.01, 4.392, 29.45], [9.508, 8.367, 24.153], [1.259, 5.687, 29.818], [6.403, 7.36, 24.257], [6.496, 5.915, 25.705], [8.026, 1.53, 26.032], [3.02, 8.806, 19.249], [4.465, 8.211, 23.817], [2.41, 9.113, 24.922], [8.259, 3.249, 29.875], [0.825, 4.261, 18.129], [10.006, 5.639, 27.863], [4.972, 4.417, 25.799], [8.259, 1.805, 28.35], [4.709, 1.657, 26.227], [1.258, 3.246, 29.878], [3.001, 0.39, 27.864], [1.471, 2.458, 20.15], [3.008, 5.641, 27.864], [10.004, 0.39, 27.865], [3.174, 0.361, 25.631], [4.758, 8.496, 29.871], [6.506, 0.39, 27.864], [1.96, 8.551, 21.08], [6.176, 2.078, 23.774], [1.255, 0.438, 29.822], [6.51, 5.64, 27.86], [6.511, 2.919, 28.061], [3.007, 9.643, 29.448], [8.03, 6.402, 22.046], [7.842, 6.186, 17.624], [5.565, 9.938, 14.225], [8.577, 9.066, 21.25], [0.994, 3.123, 22.927], [9.321, 2.978, 19.54], [1.592, 1.683, 26.198], [1.641, 6.191, 16.889], [9.758, 9.031, 17.011], [0.325, 3.692, 19.653], [3.14, 5.602, 17.344], [0.455, 9.001, 19.496], [4.053, 5.31, 20.774], [9.751, 1.1, 21.456], [7.398, 7.755, 18.093], [5.827, 1.138, 13.508], [3.137, 4.12, 21.737], [4.09, 1.232, 21.733], [5.082, 6.965, 19.508], [5.719, 8.03, 14.351], [0.989, 5.318, 15.624], [4.728, 8.493, 18.803], [8.952, 6.289, 16.359], [4.95, 3.44, 13.901], [1.294, 4.209, 26.215], [8.709, 0.032, 25.308], [1.912, 3.232, 11.665], [7.247, 3.755, 15.159], [7.499, 4.728, 22.335], [2.463, 1.516, 24.052], [2.913, 6.597, 23.988], [8.601, 5.428, 18.955], [5.724, 9.715, 19.403], [8.753, 0.309, 19.02], [8.539, 0.232, 20.675], [0.654, 6.826, 18.243], [0.411, 4.895, 20.932], [1.275, 2.917, 24.84], [6.054, 9.046, 22.493], [1.865, 7.906, 16.39], [7.014, 0.948, 21.143], [10.051, 3.03, 24.973], [4.579, 4.43, 19.459], [1.544, 10.338, 21.748], [4.95, 3.15, 16.596], [4.798, 8.422, 17.13], [8.245, 9.308, 26.344], [4.154, 10.176, 15.077], [0.731, 8.902, 17.761], [1.569, 10.294, 17.357], [6.889, 10.071, 15.235], [5.647, 4.127, 15.441], [8.87, 3.838, 22.699], [6.799, 3.929, 21.042]]}, "structure_after_r2SCAN": {"cell_angstrom": [10.5, 10.5, 35.0], "elements": "O O O O O O O O O O Si O O Si O Si O Si Si Si O O Si O Si Si O O O O O O O O O Si Si Si Si O O O O Si Si Si Si O O O O O O Si O Si Si Si O Si Si O O O Si O O O O O O O Hf O O Hf O O O Hf Hf O Hf O Hf Hf Hf Hf O Hf O O Hf O O O Hf Hf Hf O O O O O O O O O O O O Hf Hf O Hf Hf O O O Hf O O Hf O O O O O Hf O O O O O O Hf O O Hf O O O O Hf O Tc Tc O O O O Tc O Tc O O Tc O O O O O O O O Tc O O O Tc O O Tc O O O O O Tc O O Tc O O O O O O O O O O Tc O O Tc O O", "tags": "000000101001100110010111001110000001011111110011010100101011101010111111111211222211112211212122112222211112221211221211111121212122122122112222111111111111111111111111111111111111111111111111111111", "positions_angstrom": [[5.554, 1.892, 6.099], [6.562, 4.452, 5.59], [10.26, 9.547, 7.536], [0.335, 1.472, 8.655], [4.855, 10.169, 7.463], [3.696, 0.195, 5.122], [6.778, 3.111, 12.0], [0.95, 10.071, 5.209], [1.534, 8.429, 12.013], [6.982, 8.707, 7.564], [5.445, 3.518, 6.393], [3.303, 7.155, 13.414], [4.296, 2.124, 11.652], [2.313, 3.588, 6.026], [0.058, 5.784, 7.801], [3.391, 6.957, 9.163], [1.516, 5.75, 12.175], [0.138, 5.9, 6.187], [1.889, 1.726, 8.258], [4.814, 6.753, 13.783], [4.656, 7.613, 8.368], [2.998, 5.486, 8.517], [2.434, 7.086, 12.037], [7.967, 3.838, 9.656], [2.177, 0.62, 5.582], [10.296, 10.442, 8.864], [5.527, 6.018, 12.551], [2.196, 0.506, 11.842], [8.793, 2.026, 11.326], [8.821, 9.131, 5.505], [3.919, 3.954, 5.935], [5.776, 3.847, 7.983], [0.394, 7.495, 5.837], [2.238, 0.575, 7.191], [6.264, 9.827, 5.323], [6.396, 9.182, 11.288], [7.304, 8.705, 5.95], [2.764, 1.884, 11.19], [1.361, 5.811, 8.762], [4.694, 5.656, 15.015], [8.896, 10.488, 9.646], [6.125, 5.65, 9.904], [1.78, 7.4, 9.017], [0.885, 4.422, 11.449], [7.601, 5.665, 6.033], [6.919, 4.729, 8.787], [8.839, 0.449, 11.217], [5.221, 9.348, 12.41], [7.612, 5.646, 7.655], [3.529, 7.026, 10.801], [9.173, 5.46, 5.586], [10.13, 10.337, 12.015], [2.057, 3.175, 7.574], [10.387, 9.056, 5.993], [0.924, 9.8, 9.85], [5.102, 0.3, 5.979], [6.652, 6.136, 11.37], [5.566, 8.991, 8.329], [0.872, 4.812, 9.897], [1.088, 9.878, 11.451], [5.521, 2.404, 12.638], [7.103, 7.134, 5.496], [7.037, 7.707, 11.286], [1.957, 2.213, 5.16], [8.288, 3.647, 11.295], [1.336, 4.87, 5.676], [5.786, 9.516, 9.834], [7.898, 5.241, 11.802], [5.964, 5.192, 17.164], [9.881, 4.039, 11.847], [2.802, 1.715, 9.583], [7.509, 10.236, 11.783], [0.805, 4.501, 22.71], [7.113, 9.64, 23.84], [2.031, 5.972, 20.124], [0.493, 6.256, 28.304], [3.888, 9.476, 24.26], [7.054, 3.414, 25.74], [7.493, 4.89, 29.78], [9.243, 3.591, 29.409], [3.996, 1.007, 28.307], [3.996, 4.887, 29.776], [8.943, 4.267, 25.842], [1.893, 3.383, 24.251], [1.266, 0.761, 21.951], [7.074, 7.572, 23.004], [5.741, 8.84, 29.406], [5.746, 3.594, 29.407], [-0.602, 4.936, 24.144], [5.472, 2.045, 25.515], [5.742, 7.367, 28.014], [7.626, 5.816, 26.124], [0.492, 1.005, 28.308], [2.818, 7.853, 22.025], [0.492, 7.696, 29.829], [7.491, -0.362, 29.784], [4.788, -0.114, 22.587], [0.186, 7.041, 24.378], [9.241, 8.841, 29.407], [2.244, 2.117, 28.023], [9.244, 2.117, 28.021], [7.49, 7.697, 29.826], [3.997, 2.447, 29.834], [0.339, 6.542, 22.32], [0.575, 6.075, 26.146], [3.907, 6.144, 26.113], [5.786, 4.161, 23.624], [3.99, -0.362, 29.779], [9.243, 7.367, 28.017], [2.243, 7.368, 28.017], [4.498, 5.599, 21.729], [7.493, 6.255, 28.302], [2.362, 4.777, 25.74], [9.667, -0.661, 25.097], [3.992, 6.256, 28.302], [2.244, 3.591, 29.409], [8.789, 7.61, 24.088], [0.494, 4.886, 29.777], [5.658, 6.711, 24.234], [5.739, 5.177, 25.621], [7.303, 0.757, 26.042], [2.319, 8.484, 19.165], [3.702, 7.518, 23.704], [1.735, 8.316, 24.862], [7.494, 2.448, 29.834], [0.588, 3.645, 18.157], [9.24, 4.838, 27.822], [4.24, 3.648, 25.688], [7.493, 1.004, 28.309], [3.941, 0.866, 26.191], [0.493, 2.445, 29.837], [2.236, -0.411, 27.822], [0.878, 1.72, 20.107], [2.243, 4.84, 27.823], [9.239, -0.411, 27.824], [2.414, -0.409, 25.583], [3.993, 7.695, 29.83], [5.74, -0.411, 27.823], [1.178, 7.819, 20.99], [5.363, 1.37, 23.742], [0.49, -0.363, 29.781], [5.745, 4.839, 27.819], [5.746, 2.118, 28.02], [2.242, 8.842, 29.407], [7.372, 5.803, 21.986], [7.387, 6.088, 17.716], [5.534, 9.881, 14.242], [7.911, 8.571, 21.294], [0.263, 2.404, 22.871], [8.844, 2.471, 19.158], [0.834, 0.917, 26.175], [1.243, 6.286, 16.643], [9.38, 9.026, 16.918], [-0.139, 3.039, 19.533], [2.698, 5.599, 17.093], [-0.176, 8.572, 19.407], [3.386, 4.96, 20.59], [9.167, 0.596, 21.35], [6.908, 7.581, 18.376], [5.859, 1.075, 13.512], [2.47, 3.808, 21.583], [3.165, 0.512, 21.707], [4.446, 6.698, 19.391], [5.633, 7.976, 14.455], [0.645, 5.476, 15.317], [4.081, 8.281, 18.852], [8.411, 6.349, 16.398], [4.912, 3.368, 13.866], [0.542, 3.444, 26.192], [8.0, -0.757, 25.355], [1.873, 3.147, 11.677], [7.065, 3.645, 15.387], [6.805, 4.133, 22.207], [1.637, 0.72, 24.017], [2.176, 5.836, 23.945], [8.216, 5.19, 18.905], [4.947, 9.466, 19.676], [7.91, -0.211, 19.052], [7.858, -0.272, 20.712], [0.171, 6.324, 17.978], [-0.186, 4.209, 20.853], [0.551, 2.163, 24.825], [5.314, 8.421, 22.44], [1.411, 8.142, 16.473], [6.396, 0.464, 21.314], [9.316, 2.267, 24.903], [4.027, 4.073, 19.338], [0.624, 9.452, 21.912], [4.632, 3.029, 16.533], [4.318, 8.412, 17.205], [7.522, 8.497, 26.35], [4.077, 10.167, 14.999], [0.309, 8.982, 17.755], [0.861, 10.566, 17.786], [6.785, 10.038, 15.337], [5.442, 4.033, 15.476], [8.137, 3.19, 22.581], [6.076, 3.426, 20.881]]}, "run_times": ["melt and quench of 2 cells with the learned potential PET-MAD, 64 runs (198 atoms): 2,517 to 8,341 s each on 4 vCPUs (AMD EPYC, Intel Xeon).", "r²SCAN relaxation, 91 runs (198 atoms): 390 to 1,770 s each on 16 vCPUs (AMD EPYC, Intel Xeon).", "HSE06 single point (198 atoms): 1,706 s on 16 vCPUs (AMD EPYC).", "r²SCAN relaxation, 2 runs (198 atoms): 1,779 to 1,845 s each on 16 vCPUs (AMD EPYC, Intel Xeon)."]}